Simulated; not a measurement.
{"formula": "LaY2Ge4", "space_group": "Immm", "property": "orbital make-up of the electronic states", "method": {"name": "r²SCAN, with Löwdin's projections of the states", "program": "our DFT code", "known_error": "In our tests on 61 crystals, our DFT code and VASP agreed within 0.05 eV on a centre and 1 point on a share nine times in ten, but another choice of orbitals often changes a share by 10 to 60% of itself, and typically moves a centre by 0.1 eV, or by 0.3 for an early metal's d and 0.7 for a metal's p."}, "notes": ["Our DFT code projects the states on free atoms' orbitals, made orthogonal by Löwdin's method, and our own script averages over energy, so counts and shares are approximate.", "A shell's centre is the mean energy of the middle 80% of its filled states, over all its element's atoms, and its marks are the means around their 10% and 90% points. Its count includes its share of the bonds, so a formally empty shell has one too.", "Energies are from the Fermi level, and states are counted down to −12 eV, or −17 for La 5d, Y 4d, Ge 4s and Ge 4p. A shell may have gaps between its marks, so its centre is a mean and needn't be a level. Weight in a distant band can pull a mark far out, and the centre too.", "Densities of states are of both spins, and are converged to about 5%, except beside narrow peaks and in dips. Those at the Fermi level are averaged over about 0.1 eV, so beside a steep edge they take in its tail.", "The rest of the states lies in shells that aren't named, such as most elements' outer s, or in no orbital, as between the atoms. Most metals' empty p shells aren't projected on, so their neighbours' counts and shares take in part of that weight.", "The d shells of La and Y are wide enough to take in part of the neighbours' states, so their weight in the filled states and at the Fermi level can be too high.", "The f shell of La is empty in the free atom, so its count is mixed in from other states, and its weight in the filled states and at the Fermi level depends much on the projection."], "values": {"filled_shells": {"La 5d": {"electrons_per_atom": 2.2, "centre_eV": -2.41, "lower_mark_eV": -8.2, "upper_mark_eV": -0.4}, "La 4f": {"electrons_per_atom": 0.2, "centre_eV": -1.51, "lower_mark_eV": -5.4, "upper_mark_eV": -0.2}, "Y 4d": {"electrons_per_atom": 2.1, "centre_eV": -2.22, "lower_mark_eV": -7.6, "upper_mark_eV": -0.3}, "Ge 4s": {"electrons_per_atom": 1.3, "centre_eV": -8.92, "lower_mark_eV": -11.0, "upper_mark_eV": -4.8}, "Ge 4p": {"electrons_per_atom": 2.8, "centre_eV": -3.05, "lower_mark_eV": -7.0, "upper_mark_eV": -1.1}}, "states_at_the_fermi_level_per_eV_per_atom": 0.39, "mean_states_per_eV_per_atom_in_ranges_from_the_fermi_level": {"−1.5 to 0 eV": 0.43, "−0.3 to 0 eV": 0.45, "0 to 0.3 eV": 0.39, "0 to 1.5 eV": 0.53}, "shares_at_the_fermi_level_percent": {"Ge 4p": 35, "Y 4d": 32, "La 5d": 18, "Ge 4s": 6, "La 4f": 3, "the rest": 5}, "states_at_the_fermi_level_per_eV_per_atom_of_its_element": {"La 5d": 0.49, "La 4f": 0.082, "Y 4d": 0.44, "Ge 4s": 0.043, "Ge 4p": 0.24}}, "structure": {"cell": {"a": 4.049, "b": 4.374, "c": 18.307}, "sites": [["La", "2a", 0, 0, 0], ["Y", "4j", 0.5, 0, 0.1818], ["Ge", "4i", 0, 0, 0.4313], ["Ge", "4j", 0.5, 0, 0.3413]], "relaxed_in": "r²SCAN", "starting_structure": "a calculated one from the Alexandria database"}, "ground_state": {"method": "r²SCAN", "program": "our DFT code", "energy_above_hull_meV_per_atom": 23, "magnetic_order": "none"}, "notes_on_the_results": {"notes": ["Within 1.5 eV of the Fermi level the density of states, per eV and atom and averaged over about 0.1 eV, is highest (0.78) at +1.40 eV. Within 1.5 eV of the Fermi level it is lowest (0.28) at the lower end of that range."]}, "run_times": {"this_property": ["Our DFT code, r²SCAN single point with density of states (7 atoms, 9×9×9 k-mesh, 17×17×17 k-mesh for the density of states): 36 s on 16 vCPUs (AMD EPYC)."]}}